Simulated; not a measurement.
{"formula": "TaNbW2S8", "space_group": "Pmm2", "property": "Bader charges", "method": {"name": "r²SCAN+rVV10, with Bader's analysis of the density", "program": "our DFT code", "known_error": "In our tests on over 100 crystals, our DFT code's and VASP's mean charges of an element differed by 0.01 e in the median, and by about 0.3 e at most, in perchlorates, where our DFT code's match a calculation with all the electrons."}, "notes": ["Sites are numbered by element in the order of the structure's list, and are given only where an element's atoms differ by 0.05 e or more.", "A Bader charge is not an oxidation state: in a salt it's usually smaller, and in an alloy it also counts how the atoms share the space.", "Our own script averages the atoms' charges, and gives any maximum of the density on a bond between two like atoms of a non-metal or metalloid to those atoms.", "Electrons between the atoms, as in an electride, count as an atom's unless the density has a maximum there.", "The values leave out spin–orbit coupling."], "structure": {"cell": {"a": 3.257, "b": 12.291, "c": 5.651}, "sites": [["Ta", "1a", 0, 0, 0], ["Nb", "1b", 0, 0.5, 0.3455], ["W", "1c", 0.5, 0, 0.508], ["W", "1d", 0.5, 0.5, 0.8352], ["S", "2g", 0, 0.1245, 0.3423], ["S", "2g", 0, 0.3757, 1.001], ["S", "2h", 0.5, 0.127, 0.8344], ["S", "2h", 0.5, 0.3725, 0.5117]], "relaxed_in": "r²SCAN+rVV10", "starting_structure": "a calculated one, made by putting other elements into a structure from the Materials Project or the Crystallography Open Database and relaxing it with the learned potential PET-OMat"}, "values": {"mean_charges_e": {"Ta": 1.87, "Nb": 1.72, "W": 1.46, "S": -0.81}, "charges_of_unlike_sites_e": {"S1": -0.8, "S2": -0.78, "S3": -0.86, "S4": -0.81}, "mean_basin_volumes_Å3": {"Ta": 12.1, "Nb": 12.0, "W": 13.3, "S": 21.9}}, "ground_state": {"method": "r²SCAN+rVV10", "program": "our DFT code", "energy_above_hull_meV_per_atom": 15, "magnetic_order": "none"}, "run_times": {"this_property": ["Our DFT code, r²SCAN+rVV10 single point with Bader charges (12 atoms, 396 k-points): 20 s on 16 vCPUs (AMD EPYC)."]}}